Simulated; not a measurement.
{"formula": "C2H6KO6P", "space_group": "P2_1/c", "property": "effective masses", "method": {"name": "r²SCAN+rVV10 without spin–orbit coupling or phonons, as the bare bands' conductivity masses, averaged over each edge's carriers at 300 K", "program": "The DFT code and BoltzTraP2 26.3.1"}, "notes": ["A carrier's mass is the harmonic mean over directions.", "The distance to the next band is the least at one k-point, among the states within 0.1 eV of the edge.", "A density-of-states mass gives the effective density of states at 300 K, and can lie under the conductivity mass where a band isn't parabolic.", "Coordinates of k are in the reciprocal axes of the conventional cell.", "The remaining notes are on the crystal's structure and ground state.", "The gap in r²SCAN+rVV10 is typically 20 to 30% too narrow, by our tests."], "caution": "Some of these results are doubtful; see the notes after them.", "structure": {"cell": {"a": 6.935, "b": 5.958, "c": 15.98, "beta": 98.28}, "sites": [["K", "4e", 0.1695, 0.1168, 0.3289], ["H", "4e", 0.0171, 0.2061, 0.1212], ["H", "4e", 0.1516, 0.732, 0.0521], ["H", "4e", 0.2005, 0.0359, 0.9436], ["H", "4e", 0.304, 0.6471, 0.3937], ["H", "4e", 0.4108, 0.7261, 0.0546], ["H", "4e", 0.4964, 0.7266, 0.7788], ["C", "4e", 0.2892, 0.6716, 0.0864], ["C", "4e", 0.3128, 0.7507, 0.1761], ["P", "4e", 0.288, 0.1352, 0.5836], ["O", "4e", 0.1339, 0.1981, 0.6443], ["O", "4e", 0.1751, 0.6971, 0.7119], ["O", "4e", 0.1784, 0.575, 0.3976], ["O", "4e", 0.2255, 0.213, 0.4948], ["O", "4e", 0.4874, 0.2104, 0.6264], ["O", "4e", 0.4938, 0.7489, 0.2147]], "relaxed_in": "r²SCAN+rVV10", "starting_structure": "a measured one from the Crystallography Open Database"}, "values": {"electron_mass_mₑ": 17, "electron_masses_by_direction_mₑ": {"along b": 9.9, "at 11° from the normal to the bc plane": 20, "at 11° from c": 35}, "electron_density_of_states_mass_mₑ": 13, "effective_density_of_conduction_states_at_300_K_per_cm3": 1.1e+21, "conduction_bottom_at": "near k = (0, 0.4, 0)", "distance_to_the_next_conduction_band_eV": 0.0, "hole_mass_mₑ": 19, "hole_masses_by_direction_mₑ": {"along b": 15, "normal to the bc plane": 19, "along c": 26}, "hole_density_of_states_mass_mₑ": 14, "effective_density_of_valence_states_at_300_K_per_cm3": 1.3e+21, "valence_top_at": "near k = (0.09, 0, −0.48)", "distance_to_the_next_valence_band_eV": 0.0}, "ground_state": {"method": "r²SCAN+rVV10", "program": "dft", "energy_above_hull_meV_per_atom": 98, "magnetic_order": "none"}, "notes_on_the_results": {"notes": ["The remaining notes are on the crystal's structure and ground state.", "Its volume ends 5% smaller than in the measured structure from which it began."], "on_the_method": {"known_error": "We have no test on bands as narrow as its electrons' and holes', whose masses depend strongly on the functional, and whose real carriers often hop as small polarons."}}, "run_times": {"this_property": ["r²SCAN+rVV10 single point with band energies, 5 runs (64 atoms, 18 k-points): from 10 s (bands at 2 k-points) to 2.4 min (bands at 320 k-points) on 16 vCPUs (AMD EPYC), summing to 5.8 min.", "BoltzTraP2, band interpolation and Boltzmann transport (64 atoms, 12 bands, 149 irreducible k-points): 3 s on 4 vCPUs (AMD EPYC).", "Together these used 94 vCPU-minutes."]}}